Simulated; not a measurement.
{"formula": "LaAlO3", "space_group": "R-3c", "property": "a dopant's or impurity's charge states, levels and formation energy", "of": {"defect": "Cr on La's site"}, "series": ["Guests on La's site in LaAlO3 (R-3c)", "Cr on La's site in different crystals"], "results": {"r²SCAN": {"method": {"name": "r²SCAN supercell at one k-point, searched from several starting structures in PBEsol, corrected for its size, and set against HSE06's band edges", "program": "VASP 6.6.1 for the supercells and the alignment of the band edges, and our DFT code for the host's permittivities, gap in HSE06 and competing phases, with our own scripts for the search, the relaxations and the size correction", "known_error": "As it's run here, against 45 measured levels of 3d metals on a site (19 in Si or Ge), this method was 0.21 eV off on average, or 17% of the gap (101% at worst), and mostly too high, where guessing mid-gap is 24% off. Any that it didn't find in the gap (8) count as at its edge. That missed our pass mark, since it often mistook the change from one guest to another. As it's run here, 30 levels of 3d metals were 0.19 eV from measured ones on average, or 22% of their mean depth, and mostly too high. Any that it didn't find in the gap (1) count as at its edge. The tests of the method as it's run here weren't blind: the calculation, and our rules for which values count, were refined after results on those cases had been seen, though nothing was fitted to them. With earlier builds and no larger supercell, a blind test passed our mark on 28 levels of Ti to Cu, nearly all in tetrahedral semiconductors, whose depths were 0.18 eV from measured ones on average (21% of the mean depth), though both in gaps of over 3.5 eV were 0.8 eV too high. Formation energies were checked only for 8 interstitial 3d metals in Si, and were 0.43 eV (16%) from measured ones on average, and mostly too low.", "formation_energies": "They are VASP's, all lowered by 0.13 eV, which is our DFT code's difference from it on single points at a charge of 0, each with its own elements. That is because VASP's PAW files here are lighter."}, "values": {"host_band_gap_in_HSE06_eV": 5.32, "stable_charges": [3, 2, 1, 0, -1, -2], "transition_levels": [{"charges": "+3/+2", "above_valence_band_eV": 0.4, "below_conduction_band_eV": 4.92}, {"charges": "+2/+1", "above_valence_band_eV": 0.4, "below_conduction_band_eV": 4.92}, {"charges": "+1/0", "above_valence_band_eV": 1.11, "below_conduction_band_eV": 4.21}, {"charges": "0/-1", "above_valence_band_eV": 3.26, "below_conduction_band_eV": 2.06}, {"charges": "-1/-2", "above_valence_band_eV": 4.58, "below_conduction_band_eV": 0.74}], "formation_energy_with_fermi_level_at_valence_band_top_eV": {"+3": 0.51, "+2": 0.9, "+1": 1.3, "0": 2.42, "-1": 5.68, "-2": 10.26}, "formation_energy_with_fermi_level_in_mid_gap_eV": 2.42, "growth_for_these_energies": {"favours_the_defect": "most", "chemical_potentials_from_elements_at_0_K_eV": {"Cr": 0.0, "La": -3.62}, "in_equilibrium_with": ["solid LaCrO₃ from the Materials Project", "solid Al₂O₃ from the Materials Project"]}, "unpaired_electrons": {"+3": 0, "+2": 1, "+1": 2, "0": 3, "-1": 4, "-2": 5}}, "bader_charges": {"method": "Bader's partition of r²SCAN's density in our DFT code, on VASP's structures and spins, in units of e. They are usually much smaller than formal charges.", "by_the_cell's_charge": {"+3": {"guest": 2.22, "atom_that_it_replaces": 2.15, "nearest_neighbours": [{"element": "O", "count": 4, "mean_charge": -1.14, "in_the_perfect_crystal": -1.58}]}, "+2": {"guest": 2.06, "atom_that_it_replaces": 2.15, "nearest_neighbours": [{"element": "O", "count": 4, "mean_charge": -1.29, "in_the_perfect_crystal": -1.58}]}, "+1": {"guest": 1.97, "atom_that_it_replaces": 2.15, "nearest_neighbours": [{"element": "O", "count": 6, "mean_charge": -1.44, "in_the_perfect_crystal": -1.58}]}, "0": {"guest": 1.78, "atom_that_it_replaces": 2.15, "nearest_neighbours": [{"element": "O", "count": 5, "mean_charge": -1.51, "in_the_perfect_crystal": -1.58}]}, "−1": {"guest": 1.42, "atom_that_it_replaces": 2.15, "nearest_neighbours": [{"element": "O", "count": 5, "mean_charge": -1.57, "in_the_perfect_crystal": -1.58}]}, "−2": {"guest": 0.98, "atom_that_it_replaces": 2.15, "nearest_neighbours": [{"element": "O", "count": 12, "mean_charge": -1.6, "in_the_perfect_crystal": -1.58}]}}}, "second_code": {"method": "Our DFT code repeated the stable states in r²SCAN as single points on VASP's structures and spins, with its own PAW files and its own energies of the elements. It then searched each for a lower electronic state, with the spin free and the atoms held. The structures, the band edges, any change in a larger supercell and any hydrogen-like estimate are taken from the first calculation, so those aren't checked.", "levels_above_valence_band": {"(+3/+2)": {"VASP_eV": 0.4, "dft_eV": 0.42, "difference_as_percent_of_the_gap": 0.5}, "(+2/+1)": {"VASP_eV": 0.4, "dft_eV": 0.43, "difference_as_percent_of_the_gap": 0.5}, "(+1/0)": {"VASP_eV": 1.11, "dft_eV": 1.12, "difference_as_percent_of_the_gap": 0.1}, "(0/−1)": {"VASP_eV": 3.26, "dft_eV": 3.3, "difference_as_percent_of_the_gap": 0.7}, "(−1/−2)": {"VASP_eV": 4.58, "dft_eV": 4.59, "difference_as_percent_of_the_gap": 0.2}}, "formation_energy_from_the_elements_in_mid_gap": {"VASP_eV": 6.17, "dft_eV": 6.04, "difference_as_percent": -2.0}, "search_by_charge": {"+3": "It found no state more than 0.05 eV lower.", "+2": "It found no state more than 0.05 eV lower.", "+1": "It found no state more than 0.05 eV lower.", "0": "It found no state more than 0.05 eV lower.", "−1": "It found no state more than 0.05 eV lower.", "−2": "It found no state more than 0.05 eV lower."}}, "g0w0": {"method": "Our DFT code ran G₀W₀ from r²SCAN, without spin–orbit coupling, on the host's own cell, with a k-mesh of 3×3×3, and on the defect's closed shells, with the supercell's 80 sites and one k-point. A closed shell's quasiparticle gives the level with the atoms held, and our own code corrects that for the cell's size, taking its charge as a point. VASP's energy of the relaxation that follows is added where an electron leaves, and subtracted where one arrives. A level that takes several electrons at once is the mean of its steps. These levels weren't converged in the cell's size or checked against measurements, and a d or f level can depend strongly on the functional from which G₀W₀ starts.", "host's_gap_eV": 5.89, "levels": {"(+3/+2)": {"r²SCAN's_level_as_percent_of_HSE06's_gap": 7, "G₀W₀'s_level_above_its_valence_band_eV": 0.42, "as_percent_of_its_gap": 7, "steps": [{"from_charge": 3, "to_charge": 2, "G₀W₀'s_level_with_the_atoms_held_eV": 2.16, "r²SCAN's_relaxation_energy_eV": 1.73}]}}}}, "HSE06": {"method": {"name": "HSE06 supercell at one k-point, with the atoms relaxed from where r²SCAN left them after a search in PBEsol, and also from where the other hybrid did, and corrected for its size", "program": "Our DFT code, after the semilocal runs in VASP 6.6.1, with our own scripts for the search, the relaxations and the size correction", "known_error": "As it's run here, against 45 measured levels of 3d metals on a site (19 in Si or Ge), this method was 0.18 eV off on average, or 16% of the gap (101% at worst), where guessing mid-gap is 24% off. Any that it didn't find in the gap (7) count as at its edge. That missed our pass mark, since it often mistook the change from one guest to another. As it's run here, 30 levels of 3d metals were 0.18 eV from measured ones on average, or 21% of their mean depth. Any that it didn't find in the gap (5) count as at its edge. The tests of the method as it's run here weren't blind: the calculation, and our rules for which values count, were refined after results on those cases had been seen, though nothing was fitted to them."}, "values": {"host_band_gap_eV": 5.48, "stable_charges": [1, 0, -1, -2], "transition_levels": [{"charges": "+1/0", "above_valence_band_eV": 0.68, "below_conduction_band_eV": 4.8}, {"charges": "0/-1", "above_valence_band_eV": 3.0, "below_conduction_band_eV": 2.48}, {"charges": "-1/-2", "above_valence_band_eV": 4.64, "below_conduction_band_eV": 0.84}], "capture_of_a_carrier": {"charge_before": -1, "captures": "hole", "zero_phonon_line_eV": 3.0, "relaxation_energy_eV": 1.63, "mean_phonon_energy_meV": 54, "huang_rhys_factor": 30.2, "classical_barrier_to_nonradiative_capture_eV": 0.28, "emission_peak_if_radiative_eV": 1.36, "emission_width_at_300_K_eV": 0.79}}}, "DD-RSH-CAM": {"method": {"name": "DD-RSH-CAM supercell at one k-point, with the atoms relaxed from where r²SCAN left them after a search in PBEsol, and also from where the other hybrid did, and corrected for its size", "program": "Our DFT code, after the semilocal runs in VASP 6.6.1, with our own scripts for the search, the relaxations and the size correction", "known_error": "As it's run here, against 42 measured levels of 3d metals on a site (19 in Si or Ge), this method was 0.23 eV off on average, or 19% of the gap (89% at worst), where guessing mid-gap is 24% off. Any that it didn't find in the gap (7) count as at its edge. That missed our pass mark, since it often mistook the change from one guest to another. It gave no value for 3 more. As it's run here, 27 levels of 3d metals were 0.44 eV from measured ones on average, or 51% of their mean depth. We count that as a miss. Any that it didn't find in the gap (7) count as at its edge. It gave no value for 3 more, which may be the harder ones. The tests of the method as it's run here weren't blind: the calculation, and our rules for which values count, were refined after results on those cases had been seen, though nothing was fitted to them."}, "values": {"host_band_gap_eV": 6.42, "stable_charges": [2, 0, -1, -2], "transition_levels": [{"charges": "+2/0", "above_valence_band_eV": 0.72, "below_conduction_band_eV": 5.69}, {"charges": "0/-1", "above_valence_band_eV": 3.56, "below_conduction_band_eV": 2.86}, {"charges": "-1/-2", "above_valence_band_eV": 5.5, "below_conduction_band_eV": 0.92}], "capture_of_a_carrier": {"charge_before": -1, "captures": "hole", "zero_phonon_line_eV": 3.56, "relaxation_energy_eV": 1.86, "mean_phonon_energy_meV": 55, "huang_rhys_factor": 33.6, "classical_barrier_to_nonradiative_capture_eV": 0.39, "emission_peak_if_radiative_eV": 1.7, "emission_width_at_300_K_eV": 0.85}}}}, "formation_energy_from_the_elements_in_mid_gap": {"about": "The guest comes from its element at 0 K, and any atom that it replaces returns to its own, so no compound limits their chemical potentials. The Fermi level is in the middle of HSE06's gap, and each method has its own lowest charge there. The elements have r²SCAN's structures and magnetic orders in each method, but for weak moments and moves worth under 0.05 eV, and any change that r²SCAN found in a larger supercell is added in each. Unless it's noted otherwise, the r²SCAN and rev-vdW-DF2 values are VASP's, shifted by our DFT code's difference from it on single points in r²SCAN. The HSE06 value comes from the same code and supercells as its levels, with no dispersion forces. The rev-vdW-DF2 value comes from single points in VASP on r²SCAN's structures and spins, at each charge within 0.5 eV of the lowest in r²SCAN. HSE06's and rev-vdW-DF2's formation energies haven't been checked against measurements. HSE06's value rests on elemental Cr and La, and a hybrid is poorly suited to a magnetic metal.", "r²SCAN": {"program": "VASP, shifted towards our DFT code", "charge": 0, "energy_eV": 6.04}, "HSE06": {"program": "our DFT code", "charge": 0, "energy_eV": 5.63, "by_charge_with_fermi_level_at_valence_band_top_eV": {"+1": 4.95, "0": 5.63, "−1": 8.63, "−2": 13.27}}, "rev-vdW-DF2": {"program": "VASP, shifted towards our DFT code", "charge": 0, "energy_eV": 6.49}, "agreement": {"on_the_sign": "they agree", "spread_eV": 0.86, "spread_as_percent_of_the_mean_size": 14}}, "explaining_quantities": {"about": "These are for the first supercell, and the charges that came out stable, except those whose energy is only an estimate. Each functional relaxes from the last one's structure, and stops once it's predicted to gain under 8 meV more (16 in r²SCAN, after its first step), so distances may be a few hundredths of an Å off its own minimum, or still the last one's. One k-point can split bonds that should be equal, by as much as 6% for a soft centre in a narrow gap, and so a splitting of that size doesn't show a real distortion. A guest's move off its site may be false too. Orbitals are Kohn–Sham ones at the supercell's one k-point, which misses the band edges, and count from that functional's own valence-band top with no correction for the cell's charge, so they aren't transition levels. The nearest atoms needn't all be bonded.", "host_band_edges_on_r²SCAN's_structure_with_the_mean_potentials_aligned": {"r²SCAN": {"valence_band_top_eV": 0.0, "conduction_band_bottom_eV": 4.39}, "HSE06": {"valence_band_top_eV": -0.78, "conduction_band_bottom_eV": 4.54}}, "host_static_permittivity_in_r²SCAN_principal_values": [26.1, 26.1, 29.2], "r²SCAN": {"moments_and_shares": "within VASP's atomic spheres", "nearest_atoms_of_the_replaced_atom_Å": {"O": [2.52, 2.52, 2.52, 2.68, 2.68, 2.68, 2.68, 2.68, 2.68, 2.84, 2.85, 2.85]}, "by_charge": {"+3": {"nearest_atoms_Å": {"O": [1.69, 1.71, 1.72, 2.05, 2.06, 2.06, 3.08, 3.1, 3.1], "Al": [2.73, 3.13, 3.13]}, "guest_off_its_site_Å": 0.69, "largest_move_of_a_host_atom_Å": 0.98, "the_cell's_moment_μB": 0, "highest_filled_orbital": {"eV": -0.19, "percent_on_the_guest": 0}, "lowest_empty_orbital": {"eV": 1.13, "percent_on_the_guest": 67}}, "+2": {"nearest_atoms_Å": {"O": [1.79, 1.8, 1.88, 1.9, 2.27, 2.37, 3.28], "Al": [2.71, 2.75, 3.17, 3.19], "La": [3.22]}, "guest_off_its_site_Å": 0.96, "largest_move_of_a_host_atom_Å": 0.79, "the_cell's_moment_μB": 1, "moment_on_the_guest_μB": 1.51, "highest_filled_orbital": {"eV": -0.15, "percent_on_the_guest": 1}, "lowest_empty_orbital": {"eV": 0.06, "percent_on_the_guest": 38}}, "+1": {"nearest_atoms_Å": {"O": [1.87, 1.99, 2.0, 2.02, 2.1, 2.14, 3.26], "Al": [2.71, 2.71, 3.1, 3.1], "La": [3.13]}, "guest_off_its_site_Å": 0.96, "largest_move_of_a_host_atom_Å": 0.58, "the_cell's_moment_μB": 2, "moment_on_the_guest_μB": 2.01, "highest_filled_orbital": {"eV": -0.13, "percent_on_the_guest": 1}, "lowest_empty_orbital": {"eV": 1.34, "percent_on_the_guest": 67}}, "0": {"nearest_atoms_Å": {"O": [1.9, 2.01, 2.03, 2.03, 2.03, 3.09, 3.11], "Al": [2.64, 2.64, 3.38], "La": [3.27, 3.28]}, "guest_off_its_site_Å": 0.95, "largest_move_of_a_host_atom_Å": 0.53, "the_cell's_moment_μB": 3, "moment_on_the_guest_μB": 2.67, "highest_filled_orbital": {"eV": 0.17, "percent_on_the_guest": 68}, "lowest_empty_orbital": {"eV": 2.77, "percent_on_the_guest": 76}}, "-1": {"nearest_atoms_Å": {"O": [2.12, 2.13, 2.13, 2.14, 2.32, 2.99, 3.01, 3.25, 3.26, 3.27], "Al": [2.75, 2.75]}, "guest_off_its_site_Å": 0.7, "largest_move_of_a_host_atom_Å": 0.47, "the_cell's_moment_μB": 4, "moment_on_the_guest_μB": 3.37, "highest_filled_orbital": {"eV": 2.25, "percent_on_the_guest": 84}, "lowest_empty_orbital": {"eV": 3.99, "percent_on_the_guest": 78}}, "-2": {"nearest_atoms_Å": {"O": [2.43, 2.61, 2.63, 2.64, 2.7, 2.73, 2.79, 2.8, 2.84, 2.87, 2.88, 2.93]}, "guest_off_its_site_Å": 0.03, "largest_move_of_a_host_atom_Å": 0.36, "the_cell's_moment_μB": 5, "moment_on_the_guest_μB": 3.99, "highest_filled_orbital": {"eV": 3.67, "percent_on_the_guest": 92}, "lowest_empty_orbital": {"eV": 4.79, "percent_on_the_guest": 0}}}}, "HSE06": {"moments_and_shares": "Hirshfeld's and Voronoi's, in our DFT code", "nearest_atoms_of_the_replaced_atom_Å": {"O": [2.49, 2.49, 2.5, 2.68, 2.68, 2.69, 2.69, 2.69, 2.69, 2.86, 2.88, 2.88]}, "by_charge": {"+1": {"nearest_atoms_Å": {"O": [1.84, 1.96, 1.98, 1.98, 2.1, 2.13, 3.3], "Al": [2.7, 2.7, 3.1, 3.11], "La": [3.13]}, "guest_off_its_site_Å": 0.98, "largest_move_of_a_host_atom_Å": 0.59, "the_cell's_moment_μB": 2, "moment_on_the_guest_μB": 2.07, "highest_filled_orbital": {"eV": -0.11, "percent_on_the_guest": 0}, "lowest_empty_orbital": {"eV": 2.81, "percent_on_the_guest": 62}}, "0": {"nearest_atoms_Å": {"O": [1.9, 2.0, 2.0, 2.01, 2.01, 3.12, 3.13], "Al": [2.63, 2.63, 3.39], "La": [3.26, 3.26]}, "guest_off_its_site_Å": 0.97, "largest_move_of_a_host_atom_Å": 0.55, "the_cell's_moment_μB": 3, "moment_on_the_guest_μB": 2.79, "highest_filled_orbital": {"eV": -0.1, "percent_on_the_guest": 3}, "lowest_empty_orbital": {"eV": 4.16, "percent_on_the_guest": 71}}, "-1": {"nearest_atoms_Å": {"O": [2.1, 2.11, 2.13, 2.14, 2.32, 3.01, 3.02, 3.25, 3.27, 3.28], "Al": [2.75, 2.75]}, "guest_off_its_site_Å": 0.7, "largest_move_of_a_host_atom_Å": 0.49, "the_cell's_moment_μB": 4, "moment_on_the_guest_μB": 3.64, "highest_filled_orbital": {"eV": 1.76, "percent_on_the_guest": 75}, "lowest_empty_orbital": {"eV": 5.92, "percent_on_the_guest": 2}}, "-2": {"nearest_atoms_Å": {"O": [2.45, 2.61, 2.64, 2.66, 2.72, 2.78, 2.78, 2.81, 2.85, 2.88, 2.9, 2.95]}, "guest_off_its_site_Å": 0.04, "largest_move_of_a_host_atom_Å": 0.39, "the_cell's_moment_μB": 5, "moment_on_the_guest_μB": 4.46, "highest_filled_orbital": {"eV": 3.48, "percent_on_the_guest": 87}, "lowest_empty_orbital": {"eV": 5.92, "percent_on_the_guest": 1}}}}, "DD-RSH-CAM": {"moments_and_shares": "Hirshfeld's and Voronoi's, in our DFT code", "nearest_atoms_of_the_replaced_atom_Å": {"O": [2.5, 2.51, 2.51, 2.68, 2.68, 2.68, 2.69, 2.69, 2.69, 2.86, 2.86, 2.87]}, "by_charge": {"+2": {"nearest_atoms_Å": {"O": [1.82, 1.89, 1.9, 1.91, 2.03, 2.26, 3.17], "Al": [2.64, 2.86, 3.01, 3.18], "La": [3.14]}, "guest_off_its_site_Å": 1.01, "largest_move_of_a_host_atom_Å": 0.84, "the_cell's_moment_μB": 1, "moment_on_the_guest_μB": 2.15, "highest_filled_orbital": {"eV": -0.17, "percent_on_the_guest": 0}, "lowest_empty_orbital": {"eV": 3.16, "percent_on_the_guest": 2}}, "0": {"nearest_atoms_Å": {"O": [1.9, 2.0, 2.0, 2.0, 2.01, 3.12, 3.13], "Al": [2.63, 2.63, 3.39], "La": [3.25, 3.26]}, "guest_off_its_site_Å": 0.99, "largest_move_of_a_host_atom_Å": 0.55, "the_cell's_moment_μB": 3, "moment_on_the_guest_μB": 2.83, "highest_filled_orbital": {"eV": -0.12, "percent_on_the_guest": 0}, "lowest_empty_orbital": {"eV": 5.67, "percent_on_the_guest": 72}}, "-1": {"nearest_atoms_Å": {"O": [2.12, 2.13, 2.14, 2.15, 2.31, 3.0, 3.01, 3.24, 3.27, 3.27], "Al": [2.76, 2.76]}, "guest_off_its_site_Å": 0.7, "largest_move_of_a_host_atom_Å": 0.47, "the_cell's_moment_μB": 4, "moment_on_the_guest_μB": 3.69, "highest_filled_orbital": {"eV": 1.11, "percent_on_the_guest": 67}, "lowest_empty_orbital": {"eV": 6.97, "percent_on_the_guest": 1}}, "-2": {"nearest_atoms_Å": {"O": [2.48, 2.64, 2.65, 2.67, 2.72, 2.77, 2.78, 2.8, 2.84, 2.87, 2.89, 2.95]}, "guest_off_its_site_Å": 0.04, "largest_move_of_a_host_atom_Å": 0.37, "the_cell's_moment_μB": 5, "moment_on_the_guest_μB": 4.52, "highest_filled_orbital": {"eV": 3.16, "percent_on_the_guest": 87}, "lowest_empty_orbital": {"eV": 6.94, "percent_on_the_guest": 1}}}}}, "structure": {"host": {"relaxed_in": "r²SCAN", "relaxed_by": "our DFT code", "cell": {"a": 5.369, "c": 13.111}, "sites": [["La", "6a", 0, 0, 0.25], ["Al", "6b", 0, 0, 0], ["O", "18e", 0.47, 0, 0.25]], "starting_structure": "a measured one from the Crystallography Open Database"}, "defect_in_r²SCAN": {"supercell_vectors_Å": [[-5.369, 3.1, 8.74], [-5.369, -3.1, -8.74], [0.0, -6.199, 8.74]], "the_16_nearest_atoms_from_the_guest_by_charge_Å": {"+3": [["O", 1.56, -0.05, -0.65], ["O", -0.75, 1.4, -0.64], ["O", -0.84, -1.37, -0.63], ["O", 0.3, -1.42, 1.44], ["O", 1.11, 0.97, 1.44], ["O", -1.38, 0.48, 1.46], ["Al", 0.01, 0.0, 2.73], ["O", -2.99, 0.04, -0.74], ["O", 1.48, -2.61, -0.75], ["O", 1.55, 2.58, -0.75], ["Al", 0.13, -3.1, 0.41], ["Al", -2.74, 1.45, 0.42], ["Al", 2.64, 1.68, 0.43], ["O", -1.51, -0.6, -3.04], ["O", 1.31, -1.01, -3.04], ["O", 0.26, 1.64, -3.04]], "+2": [["O", -0.26, -1.57, 0.81], ["O", 0.82, 0.61, 1.47], ["O", -1.27, 1.23, -0.65], ["O", 1.74, -0.52, -0.58], ["O", 1.07, 1.84, -0.77], ["O", -1.74, 0.3, 1.58], ["Al", 2.42, 1.16, 0.34], ["Al", -0.43, -0.42, 2.69], ["Al", -0.31, 2.55, -1.85], ["Al", -3.01, 0.98, 0.37], ["La", -0.4, 2.8, 1.53], ["O", -3.16, -0.65, -0.59], ["O", -0.21, 1.13, -3.08], ["O", 1.0, -3.09, -0.92], ["La", 2.38, -2.09, 1.44], ["O", 1.0, -1.36, -3.06]], "+1": [["O", 0.96, 0.5, 1.52], ["O", -1.34, 1.28, -0.73], ["O", -0.15, -1.72, 1.02], ["O", 1.84, -0.6, -0.57], ["O", 1.02, 1.7, -0.67], ["O", -1.55, 0.26, 1.45], ["Al", -0.32, -0.55, 2.63], ["Al", 2.47, 1.06, 0.36], ["Al", -0.28, 2.49, -1.83], ["Al", -2.93, 0.95, 0.34], ["La", -0.32, 2.71, 1.53], ["O", -3.13, -0.7, -0.59], ["O", -0.12, 1.08, -3.09], ["O", 1.06, -3.16, -0.92], ["La", 2.41, -2.12, 1.45], ["O", 1.09, -1.41, -3.06]], "0": [["O", 0.96, 0.54, 1.55], ["O", 0.6, 1.81, -0.62], ["O", 1.89, -0.38, -0.63], ["O", -0.31, -1.64, 1.15], ["O", -1.57, 0.57, 1.15], ["Al", 2.27, 1.31, 0.31], ["Al", -0.51, -0.3, 2.57], ["O", 0.8, -2.81, -0.99], ["O", -2.05, 2.12, -0.99], ["La", 2.26, -1.9, 1.42], ["La", -0.51, 2.91, 1.43], ["Al", -0.53, 2.77, -1.87], ["Al", 2.14, -1.84, -1.87], ["Al", -0.48, -3.35, 0.26], ["Al", -3.14, 1.26, 0.26], ["O", -0.45, 1.35, -3.1]], "-1": [["O", -1.48, 0.63, 1.38], ["O", 0.76, 1.94, -0.44], ["O", 2.05, -0.3, -0.46], ["O", -0.19, -1.61, 1.4], ["O", 1.17, 0.65, 1.89], ["Al", -0.34, -0.2, 2.72], ["Al", 2.34, 1.35, 0.54], ["O", 0.93, -2.73, -0.78], ["O", -1.92, 2.19, -0.79], ["O", -0.3, 1.43, -2.9], ["O", 1.09, -0.98, -2.91], ["O", -1.83, -2.66, -0.53], ["O", -3.22, -0.24, -0.55], ["Al", -0.39, 2.85, -1.66], ["Al", 2.27, -1.76, -1.66], ["Al", -0.35, -3.27, 0.47]], "-2": [["O", -1.22, -0.74, -1.97], ["O", 1.24, 2.29, 0.12], ["O", -1.27, 0.82, 2.14], ["O", 2.64, -0.05, 0.08], ["O", 0.08, -1.56, 2.2], ["O", 1.26, -2.42, -0.12], ["O", -1.5, 2.35, -0.12], ["O", 0.09, 1.63, -2.27], ["O", 1.48, -0.75, -2.3], ["O", -1.5, -2.45, 0.13], ["O", -2.88, -0.05, 0.09], ["O", 1.46, 0.81, 2.4], ["Al", -0.01, -0.01, -3.21], ["Al", -0.01, 3.07, -1.05], ["Al", 2.65, -1.55, -1.05], ["Al", 2.64, 1.52, 1.1]]}}}, "notes": {"on all the methods": ["Charges from +3 to −3 were calculated, in a supercell of 80 atoms whose images lie 10.7 Å apart. There, at one mean-value k-point, away from Γ, VASP relaxed 133 defect structures with PBEsol, and then, with r²SCAN, the best at each charge that the defect held. A relaxation stops, often at its first step in the second functional, once it is predicted to gain under 4 meV more in the first or 8 meV in the second (16 after its first step), and that gain is counted. One that runs out of steps may have up to 50 meV left. The size correction (after Kumagai and Oba) uses a static permittivity of 26 to 29 by axis. Of the structures in PBEsol, 64 began from random distortions, at charges of +3, +2, +1, 0, −1 and −2. Where PBEsol left other forms near the best there, the lowest few were relaxed in r²SCAN too. Last, 18 in PBEsol began from the best structure of a nearby charge. That stage found no clearly lower state that is counted.", "With r²SCAN, VASP also ran the states that are stable or nearly so in a larger supercell, of 200 atoms whose images lie 14.2 Å apart, but at a charge of +2, a carrier that was held in the first cell didn't stay localised there by our test, which can be too strict. So they all keep the first cell's energies, of which that state's is less sure than usual.", "Only the nearest neighbours are listed, so longer bonds may be left out.", "Every value leaves out spin–orbit coupling, which in r²SCAN hardly changes the host's gap.", "The host was relaxed with its symmetry kept. On a coarser k-mesh that both codes took, VASP's gap with the supercell's PAW files differs from our DFT code's in HSE06 by +0.005 eV (+0.1%), and in DD-RSH-CAM by +0.012 eV (+0.2%).", "DD-RSH-CAM's share of exact exchange comes from the electronic permittivity in r²SCAN, and wasn't made self-consistent. Fitted to the screening in the random-phase approximation on r²SCAN's bands, its inverse range is 1.53 Å⁻¹.", "The search can still miss a lower structure. In 91 settled defects of a random sample, twelve further random starting structures at each charge that they held lowered the least energy at some Fermi level by over 0.1 eV in 11, in r²SCAN's first supercell. The median of those falls was 0.4 eV (17% of the gap), and the largest 1.9 eV. Counting unstable charges too, 27 of 424 states fell by over 0.1 eV. This record's values include no such further random structures.", "To scale any error here, 0.1 eV is 1.9% of this crystal's gap in HSE06. The tests and other runs of ours that the methods' notes cite mostly used earlier builds of the programs."], "on r²SCAN": ["Aligned by the mean electrostatic potential, HSE06's valence-band top lies 0.78 eV below r²SCAN's, and its conduction-band bottom 0.14 eV above r²SCAN's, whose gap is 4.39 eV with the supercell's settings. Unless it is said below, a deep level stays put while those edges move, so its depth changes by that edge's shift.", "At a charge of +3, it has 6 O at 1.69 to 2.06 Å, where La had 12 O at 2.52 to 2.85 Å (of which 6 O are now 3.08 to 3.46 Å away), and lies 0.7 Å off the site, and 3 O atoms have moved 0.9 to 1.0 Å towards the defect's site. At a charge of +2, with one unpaired electron and 70% of the atoms' spin on one Cr, it has 6 O at 1.79 to 2.37 Å, where La had 12 O at 2.52 to 2.85 Å (of which 6 O are now 3.28 to 3.69 Å away), and lies 1.0 Å off the site, and one O atom has moved 0.8 Å towards the defect's site. At a charge of 0, with three unpaired electrons and 98% of the atoms' spin on one Cr, it has 5 O at 1.90 to 2.03 Å, where La had 12 O at 2.52 to 2.85 Å (of which 7 O are now 3.09 to 3.64 Å away), and lies 1.0 Å off the site. At a charge of −1, with four unpaired electrons and 96% of the atoms' spin on one Cr, it has 6 O at 2.12 to 2.99 Å, where La had 12 O at 2.52 to 2.85 Å (of which 6 O are now 3.01 to 3.36 Å away), and lies 0.7 Å off the site.", "Of that relaxation, 0.40 eV is the correction for the cell's size, mostly for the ions' polarisation beyond it. The motion and its forces are only those within the cell. By the forces that set off that motion, the phonons' mean energy is 53 meV, and so the Huang–Rhys factor is 28. That makes the band 0.66 eV wide at half its height in the cold, and 0.75 eV at 300 K. The two states' parabolas cross 0.52 eV up, which is the classical barrier to capture without light. Any error in HSE06's gap passes into these energies. Stiff modes rule the phonons' mean energy, so the Huang–Rhys factor is a lower bound. This isn't the light of a transition within Cr's own d or f shells, which wasn't calculated. The hole is taken from its band's edge, though by this method it first traps itself in this crystal, by 0.36 eV, which would lower the zero-phonon line by as much. In our tests of an earlier version of this method in GaN, emission peaks were 0.15 to 0.9 eV too low, or 4 to 26% of its gap.", "At a charge of −1 at least one starting structure didn't settle, or moved atoms too far out for this cell, and is left out. Where Cr has a partly filled d or f shell, its levels are less sure, since r²SCAN misplaces such a shell. Much of the conduction-band bottom lies on La, whose 4f levels r²SCAN misplaces, so the defect's levels are less sure than usual.", "No formation energy is given at a charge of −3, where the spin that lay lowest in PBEsol had some of its charge in a band, so that the one that was kept may be an excited state.", "O₂ is taken as no richer than at 1000 K and 1 bar, and all else is at 0 K. With the Fermi level less than 0.19 eV below the conduction-band bottom its energy is below zero, so it would form until it had pushed the Fermi level back.", "The level (+3/+2) lies inside r²SCAN's own valence band, and would leave the gap if it moved with that edge to HSE06's. The level (+2/+1) lies inside r²SCAN's own valence band, and would leave the gap if it moved with that edge to HSE06's. By this method, the last hole at a charge of +3 and +2 is bound hardly more deeply, if at all, than one that traps itself in the perfect crystal, which gains 0.36 eV with its self-interaction avoided. So it may belong or pass to the host, and those charges may not be stable. The charge +2 is stable by only 0.01 eV, which is within this method's error, so it may not be stable at all. Its structure at a charge of −2 isn't described here, and may differ by bonds that are broken or made. HSE06 often makes so wide a gap too narrow, by a few tenths of an eV or, in the widest, by over 2 eV, so levels may lie further from one edge or both than is given, and one just inside the true gap may be missed. The edges' error also passes into the formation energies of charged states, and of those with a shallow or localised carrier.", "The chemical potentials rest on energies at 0 K in r²SCAN, by our DFT code, of the elements, the host and any competing phases, each relaxed within its symmetry and searched for lower magnetic states in small cells. Those phases were picked from lists of known and predicted crystals by earlier calculations and learned potentials' estimates, so one may have been missed. Unmeasured cells that seem to be only the host with a little of the guest weren't counted.", "The formation energy depends only on the difference between the two chemical potentials, and other pairs may give the same."], "on HSE06": ["Our DFT code then relaxed the perfect cell and nine of the defect's structures in HSE06, on the same lattice. The perfect cell's atoms moved by up to 0.03 Å, which gained 0.03 eV, and the defect's structures were given the same moves beforehand. The valence-band top and the gap of 5.48 eV are HSE06's by our DFT code for the crystal's own cell, whose atoms were relaxed likewise, but on a k-mesh and with its symmetry kept. That widened the gap by 0.16 eV.", "At each structure's end our DFT code searched for a lower electronic state, with the net spin free. The atoms were held in that search, so it can miss a state that is lower only once they have moved. At a charge of −3 it found a state 1.51 eV lower, with a net moment of 4.0 μB, which isn't counted, since a carrier is in a band or a wide orbital there, which gains too much by exchange with itself in so small a cell.", "At a charge of +2 the defect was also relaxed from the structure and spin that it has in DD-RSH-CAM, which gave no clearly lower state that it holds tightly.", "As the Fermi level rises through the gap, the defect's charge goes from +1 to 0, then −1, then −2. (+1/0) lies 0.68 eV above the valence-band top and 4.80 eV below the conduction-band bottom. (0/−1) lies 3.00 eV above the valence-band top and 2.48 eV below the conduction-band bottom. (−1/−2) lies 4.64 eV above the valence-band top and 0.84 eV below the conduction-band bottom.", "At a charge of +1, with two unpaired electrons and 91% of the atoms' spin on one Cr, it has 6 O at 1.84 to 2.13 Å, where La had 12 O at 2.49 to 2.87 Å (of which 6 O are now 3.30 to 3.67 Å away), and lies 1.0 Å off the site. At a charge of 0, with three unpaired electrons and 93% of the atoms' spin on one Cr, it has 5 O at 1.90 to 2.01 Å, where La had 12 O at 2.49 to 2.87 Å (of which 7 O are now 3.12 to 3.67 Å away), and lies 1.0 Å off the site. At a charge of −1, with four unpaired electrons and 91% of the atoms' spin on one Cr, it has 6 O at 2.10 to 3.02 Å, where La had 12 O at 2.49 to 2.87 Å (of which 6 O are now 3.01 to 3.35 Å away), and lies 0.7 Å off the site. At a charge of −2, with five unpaired electrons and 89% of the atoms' spin on one Cr, it has 12 O at 2.45 to 2.95 Å, where La had 12 O at 2.49 to 2.87 Å.", "At a charge of +3 it can rearrange, but the best such structure that was found misses being stable by 0.02 eV where it comes nearest: it has 6 O at 1.65 to 2.07 Å, where La had 12 O at 2.49 to 2.87 Å (of which 6 O are now 3.09 to 3.48 Å away), and lies 0.7 Å off the site, and 3 O atoms have moved 0.9 to 1.0 Å towards the defect's site.", "The defect's own relaxation in HSE06 gained 0.07 eV at +3, 0.22 eV at +2, 0.04 eV at +1, 0.03 eV at 0, 0.03 eV at −1, 0.04 eV at −2 and 0.08 eV at −3.", "At a charge of −1 the defect can capture a hole from the valence-band top, which frees 3.00 eV. The atoms then move, by 2.6 amu^½ Å in mass-weighted distance, and give 1.63 eV to phonons, so the emission peaks at 1.36 eV. Of that relaxation, 0.42 eV is the correction for the cell's size, mostly for the ions' polarisation beyond it. The motion and its forces are only those within the cell. By the forces that set off that motion, the phonons' mean energy is 54 meV, and so the Huang–Rhys factor is 30. That makes the band 0.70 eV wide at half its height in the cold, and 0.79 eV at 300 K. The two states' parabolas cross 0.28 eV up, which is the classical barrier to capture without light. Any error in HSE06's gap passes into these energies. Stiff modes rule the phonons' mean energy, so the Huang–Rhys factor is a lower bound. This isn't the light of a transition within Cr's own d or f shells, which wasn't calculated. This hybrid's light, as it's calculated here, wasn't checked against measurement.", "At a charge of −1 at least one starting structure didn't settle, or moved atoms too far out for this cell, and is left out. Where Cr has a partly filled d or f shell, its levels are less sure, since its starting structures and spins come from semilocal functionals, and a hybrid too can misplace such a shell. Much of the conduction-band bottom lies on La, whose 4f levels r²SCAN misplaces, so the defect's levels are less sure than usual.", "HSE06 often makes so wide a gap too narrow, by a few tenths of an eV or, in the widest, by over 2 eV, so levels may lie further from one edge or both than is given, and one just inside the true gap may be missed."], "on DD-RSH-CAM": ["Our DFT code then relaxed the perfect cell and nine of the defect's structures in DD-RSH-CAM, on the same lattice. The perfect cell's atoms moved by up to 0.02 Å, which gained 0.02 eV, and the defect's structures were given the same moves beforehand. The valence-band top and the gap of 6.42 eV are DD-RSH-CAM's by our DFT code for the crystal's own cell, whose atoms were relaxed likewise, but on a k-mesh and with its symmetry kept. That widened the gap by 0.10 eV. DD-RSH-CAM's share of exact exchange falls from 100% at short range to 23% at long range, which is the inverse of the crystal's electronic permittivity, and is half way between at 0.3 Å.", "At each structure's end our DFT code searched for a lower electronic state, with the net spin free. The atoms were held in that search, so it can miss a state that is lower only once they have moved. For the states that count it found none more than 0.03 eV lower.", "At a charge of +2 the defect was also relaxed from the structure and spin that it has in HSE06, which gave no clearly lower state that it holds tightly.", "As the Fermi level rises through the gap, the defect's charge goes from +2 to 0, then −1, then −2. (+2/0) lies 0.72 eV above the valence-band top and 5.69 eV below the conduction-band bottom. It takes more than one electron at once (negative U), and there the charge +1 lies 0.12 eV higher. (0/−1) lies 3.56 eV above the valence-band top and 2.86 eV below the conduction-band bottom. (−1/−2) lies 5.50 eV above the valence-band top and 0.92 eV below the conduction-band bottom.", "That puts (+3/+2) 4.92 eV, (+2/+1) 4.92 eV, (+1/0) 4.21 eV, (0/−1) 2.06 eV and (−1/−2) 0.74 eV below HSE06's conduction-band bottom.", "At a charge of +2, with one unpaired electron and 63% of the atoms' spin on one Cr, it has 6 O at 1.82 to 2.26 Å, where La had 12 O at 2.51 to 2.86 Å (of which 6 O are now 3.17 to 3.77 Å away), and lies 1.0 Å off the site, and one O atom has moved 0.8 Å towards the defect's site. At a charge of 0, with three unpaired electrons and 94% of the atoms' spin on one Cr, it has 5 O at 1.90 to 2.01 Å, where La had 12 O at 2.51 to 2.86 Å (of which 7 O are now 3.12 to 3.69 Å away), and lies 1.0 Å off the site. At a charge of −1, with four unpaired electrons and 92% of the atoms' spin on one Cr, it has 6 O at 2.12 to 3.01 Å, where La had 12 O at 2.51 to 2.86 Å (of which 6 O are now 3.00 to 3.36 Å away), and lies 0.7 Å off the site. At a charge of −2, with five unpaired electrons and 91% of the atoms' spin on one Cr, it has 12 O at 2.48 to 2.95 Å, where La had 12 O at 2.51 to 2.86 Å.", "In DD-RSH-CAM some of the charge is in a band at a charge of −3, so that state is left out.", "The defect's own relaxation in DD-RSH-CAM gained 0.19 eV at +3, 0.70 eV at +2, 0.07 eV at +1, 0.04 eV at 0, 0.02 eV at −1 and 0.04 eV at −2.", "At a charge of −1 the defect can capture a hole from the valence-band top, which frees 3.56 eV. The atoms then move, by 2.8 amu^½ Å in mass-weighted distance, and give 1.86 eV to phonons, so the emission peaks at 1.70 eV. Of that relaxation, 0.43 eV is the correction for the cell's size, mostly for the ions' polarisation beyond it. The motion and its forces are only those within the cell. By the forces that set off that motion, the phonons' mean energy is 55 meV, and so the Huang–Rhys factor is 34. That makes the band 0.75 eV wide at half its height in the cold, and 0.85 eV at 300 K. The two states' parabolas cross 0.39 eV up, which is the classical barrier to capture without light. Any error in DD-RSH-CAM's gap passes into these energies. Stiff modes rule the phonons' mean energy, so the Huang–Rhys factor is a lower bound. This isn't the light of a transition within Cr's own d or f shells, which wasn't calculated. This hybrid's light, as it's calculated here, wasn't checked against measurement.", "At a charge of −1 at least one starting structure didn't settle, or moved atoms too far out for this cell, and is left out. Where Cr has a partly filled d or f shell, its levels are less sure, since its starting structures and spins come from semilocal functionals, and a hybrid too can misplace such a shell. Much of the conduction-band bottom lies on La, whose 4f levels r²SCAN misplaces, so the defect's levels are less sure than usual.", "In our tests on oxides of Zn, Cd or main-group metals, DD-RSH-CAM's gap was usually wider than the measured one, in nine of them by 0.7 eV on average. So this gap may be too wide, and levels may lie nearer one edge or both than is given.", "The search can miss holes that are trapped on separate anions, and the hybrid was given a further start for them only where its notes say so, on one choice of atoms. So a state with several holes may lie lower than any here, by some tenths of an eV or more, which would move or add levels on the valence band's side."]}, "run_times": ["HSE06 single point, with a search for lower states, in our DFT code, 2 runs (80 atoms): 240 to 333 s each on 8 vCPUs (AMD EPYC).", "HSE06 relaxation, with a search for lower states, in our DFT code, 10 runs (80 atoms): 300 to 2,483 s each on 8 vCPUs (AMD EPYC, Intel Xeon).", "HSE06 band edges of the host in our DFT code (10 atoms): 9 s on 16 vCPUs (AMD EPYC).", "HSE06 relaxation of the host's own cell in our DFT code (10 atoms): 35 s on 8 vCPUs (Intel Xeon).", "HSE06 band edges of the host in our DFT code (10 atoms): 36 s on 8 vCPUs (Intel Xeon).", "DD-RSH-CAM single point, with a search for lower states, in our DFT code, 2 runs (80 atoms): 349 to 1,168 s each on 8 vCPUs (AMD EPYC, Intel Xeon).", "DD-RSH-CAM relaxation, with a search for lower states, in our DFT code, 10 runs (80 atoms): 354 to 6,337 s each on 8 vCPUs (AMD EPYC, Intel Xeon).", "DD-RSH-CAM band edges of the host in our DFT code (10 atoms): 19 s on 16 vCPUs (AMD EPYC).", "DD-RSH-CAM relaxation of the host's own cell in our DFT code (10 atoms): 54 s on 8 vCPUs (Intel Xeon).", "DD-RSH-CAM band edges of the host in our DFT code (10 atoms): 38 s on 8 vCPUs (AMD EPYC).", "HSE06 single point of a reference in our DFT code, 2 runs (2 to 4 atoms): 29 to 67 s each on 8 vCPUs (AMD EPYC).", "r²SCAN single point, with a search for lower states, in our DFT code, 7 runs (80 atoms): 42 to 157 s each on 8 vCPUs (AMD EPYC, Intel Xeon).", "r²SCAN single point of a reference in our DFT code, 2 runs (2 to 4 atoms): 5 to 8 s each on 8 vCPUs (AMD EPYC).", "G₀W₀ of the host in our DFT code (10 atoms): 23 s on 16 vCPUs (Intel Xeon).", "G₀W₀ of a doped supercell in our DFT code (80 atoms): 204 s on 16 vCPUs (Intel Xeon)."]}